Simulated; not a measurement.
{"formula": "ZnCo2O4", "space_group": "Fd-3m", "property": "the electronic and static permittivities, Born charges and optical vibrations at Γ", "method": {"name": "a repeat of the dielectric response, starting from the crystal as relaxed in r²SCAN+U (U = 2.3 eV on Co)", "program": "VASP 6.6.1", "the_first_calculation_was_run_in": "r²SCAN+U", "as_run": ["The repeat took the electronic permittivity from our DFT code, so it doesn't test that."], "by_quantity": ["static permittivity: r²SCAN+U; with our DFT code's ε∞"], "the_first_calculation_in_general": "Perturbation theory gives the electronic permittivity and, except in most magnets, the Born charges. Where it can't take the ground state's functional, another stands in. Harmonic vibrations give the ions' part. Against measurements, r²SCAN's electronic permittivity was typically 5% off (HSE06's 2%), at worst 31% high or 66% low, and the top frequency 3%. Across 120 crystals, r²SCAN's static permittivity was typically 4% off below 20, and 21% above. Our DFT code gives the electrons' response and force constants. A repeat uses VASP. Our own scripts take slopes where runs give only forces or Berry phases, impose symmetry and sum rules, find the modes, and apply Gonze and Lee's formulas."}, "notes": ["The repeat took the electronic permittivity from our DFT code, so it doesn't test that."], "values": {"static_permittivity": "8.9 (with our DFT code's ε∞)", "lowest_optical_vibration_at_Γ_in_cm⁻¹": 187, "highest_vibration_at_Γ_without_the_longitudinal_shift_in_cm⁻¹": 736, "highest_vibration_at_Γ_with_the_longitudinal_shift_in_cm⁻¹": 736}, "structure": {"origin_choice": 2, "cell": {"a": 8.068}, "sites": [["Zn", "8a", 0.125, 0.125, 0.125], ["Co", "16d", 0.5, 0.5, 0.5], ["O", "32e", 0.2638, 0.2638, 0.2638]], "relaxed_in": "r²SCAN+U (U = 2.3 eV on Co)", "starting_structure": "a calculated one from the Materials Project"}, "notes_on_the_results": {"notes": ["The electronic permittivity wasn't repeated. The second code's response to finite fields didn't converge.", "VASP calculated the Born charges from Berry phases, and the vibrations at Γ from displacements, in r²SCAN+U, for the crystal as our DFT code relaxed it.", "Born charges in e, as means over directions: Zn +2.25, Co +2.35 (principal values +1.69, +1.69 and +3.67), O −1.74.", "Optical vibrations at Γ, without the longitudinal shift, in cm⁻¹: 187 (×3), 205* (×3), 246 (×3), 372 (×2), 397* (×3), 475 (×3), 486, 509 (×2), 543 (×3), 544 (×3), 546 (×2), 583* (×3), 646 (×3), 684* (×3), 714, 736. Those marked * are infrared-active. The lowest one's kinetic energy is 95% Zn, and the highest one's 100% O. With our DFT code's electronic permittivity, the highest frequency with the field of a long polar wave is 736 cm⁻¹.", "With our DFT code's electronic part, whose mean is 5.91, VASP's charges and vibrations give a static permittivity of 8.88. The polar vibrations' mean frequency, weighted by what each adds and taken over inverse squares, is 342 cm⁻¹."]}, "run_times": {"this_calculation": ["VASP, r²SCAN+U finite-field permittivity and Born charges with their ground state, with its SCF unconverged (14 atoms, 4×4×4 k-mesh): 14 min on 16 vCPUs (AMD EPYC).", "VASP, r²SCAN+U forces in one displaced cell for Γ phonons, 6 runs (14 atoms, 5×5×5 k-mesh): 2.0 to 4.5 min each on 16 vCPUs, summing to 18 min.", "VASP, r²SCAN+U single point with Berry-phase polarisation, 5 runs (14 atoms, 5×5×5 k-mesh): 2.0 to 4.0 min each on 16 vCPUs (Intel Xeon), summing to 15 min.", "Together these used 13 vCPU-hours."]}}